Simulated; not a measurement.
{"formula": "BaSeF", "space_group": "C2/m", "property": "relaxed structure and formation energy", "method": {"name": "r²SCAN+rVV10", "program": "dft", "known_error": "On compounds with a large volume per atom in our tests, it missed measured formation enthalpies by 0.06 eV per atom and volumes by 1.7% on average. Its competing phases and elements may have used any of our builds. Put on one zero, their energies agreed within 0.13 meV per atom in nine of ten, but about one magnetic run in fifty ended in another state."}, "notes": ["A learned potential took the relaxation's first steps, and DFT finished it. No distortion of lower symmetry was looked for, except any that an order of spins or orbitals brings, so the crystal may be unstable against one.", "The hull is built from a list of measured and predicted phases of these elements, in the same method. Most of those were relaxed by a learned potential and then loosely by DFT, which in a few left the potential's cell as it was.", "The formation energy is relative to bcc Ba, trigonal Se and F₂ molecules.", "Our list of phases has no other structure of this formula, so none was compared.", "The gap in r²SCAN+rVV10 is typically 20 to 30% too narrow, by our tests."], "values": {"formation_energy_eV_per_atom": -2.947, "energy_above_hull_meV_per_atom": 0, "cohesive_energy_eV_per_atom": 4.89, "band_gap_eV": 2.15, "gap_is_direct": false, "least_direct_gap_eV": 2.19, "density_g_per_cm3": 5.4, "volume_Å3_per_atom": 24.11, "magnetic_order": "none", "dimensions_of_bonding": 3, "is_polar": false, "nearest_neighbours_Å": {"Se–Se": 2.37, "Ba–F": 2.66}, "neighbours": {"Ba": "4 F (2 at 2.66 and 2 at 2.67 Å) and 5 Se at 3.33 to 3.53 Å [1 more Se at 4.12 Å]", "Se": "1 Se at 2.37 Å and 5 Ba at 3.33 to 3.53 Å", "F": "4 Ba (2 at 2.66 and 2 at 2.67 Å)"}, "lowest_mixture_of_other_formulas": [{"formula": "BaF2", "space_group": "Fm-3m", "share_of_atoms": 0.5, "formation_energy_eV_per_atom": -4.222, "structure_is_from": "the Materials Project"}, {"formula": "BaSe3", "space_group": "P-42_1m", "share_of_atoms": 0.333, "formation_energy_eV_per_atom": -1.266, "structure_is_from": "the Materials Project"}, {"formula": "BaSe", "space_group": "Fm-3m", "share_of_atoms": 0.167, "formation_energy_eV_per_atom": -2.395, "structure_is_from": "the Materials Project"}], "energy_above_that_mixture_meV_per_atom": -15}, "structure": {"cell": {"a": 6.273, "b": 6.371, "c": 7.453, "beta": 103.78}, "sites": [["Ba", "4i", 0.2073, 0, 0.8008], ["Se", "4i", 0.348, 0, 0.3702], ["F", "4g", 0, 0.238, 0]], "relaxed_in": "r²SCAN+rVV10", "before_relaxation": {"source": "a calculated one, made by putting other elements into a structure from the Materials Project or the Crystallography Open Database and relaxing it with the learned potential PET-OMat", "space_group": "C2/m", "cell": {"a": 6.34, "b": 6.436, "c": 7.701, "beta": 103.6}, "sites": [["Ba", "4i", 0.205, 0, 0.7985], ["Se", "4i", 0.3545, 0, 0.3693], ["F", "4g", 0, 0.2392, 0]]}}, "notes_on_the_results": {"notes": ["Through its 5 Se and 4 F, Ba shares faces with 4 Ba, edges with 8 Ba, and corners with 4 Ba.", "The relaxed crystal is itself among the listed phases, one built by analogy with a form of BaSF.", "No moments survive from a start with parallel spins.", "The band gap is indirect, from a point near k = (0.52, 0, 0.15) to a point near k = (0.62, 0, −0.38). The least direct gap lies at a point near k = (0.63, 0, −0.38). Here k is in the reciprocal axes of the conventional cell."]}, "run_times": {"relaxation_and_ground_state": ["r²SCAN+rVV10 single point, 2 runs (6 atoms): 11 s (75 k-points, spin-polarised) and 11 s (300 k-points) on 4 vCPUs (AMD EPYC).", "r²SCAN+rVV10 relaxation (6 atoms, 75 k-points, 6 steps): 12 s on 4 vCPUs (AMD EPYC).", "r²SCAN+rVV10 single point with band energies, 3 runs (6 atoms, 75 k-points): from 6 s (bands at 20 k-points) to 14 s (bands at 151 k-points) on 4 vCPUs (AMD EPYC), summing to 28 s.", "Together these used 4.1 vCPU-minutes."]}}